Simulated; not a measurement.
{"formula": "Cs2LaBiS4", "space_group": "P2/m", "property": "electric field gradients and quadrupole couplings", "method": {"name": "r²SCAN+rVV10", "program": "dft", "known_error": "In our tests on 74 crystals, 83 quadrupole couplings of various elements lay typically 10% from the measured ones, and within 25% four times in five, though small ones can be far off."}, "notes": ["The gradients are for atoms at rest. Vzz is the tensor's principal value of largest size. A coupling is the size of eQVzz/h, for the isotope's tabulated quadrupole moment Q (Stone, IAEA, INDC(NDS)-0833, 2021, and for Bi arXiv:2503.19488). A site's number counts its element's sites in the structure's order. The gradients are calculated with harder PAW data than usual, which can change the gradients at elements other than Bi by about a tenth.", "Spin–orbit coupling is left out, which can move the gradients at and beside Bi. In our tests it moved some heavy elements' by next to nothing, and Bi's in Bi₂Se₃ by over half.", "The remaining notes are on the crystal's structure and ground state.", "Without spin–orbit coupling, the gap in r²SCAN+rVV10 of a compound of Pb, Bi or Po can be far wider than the real one, as it is in PbTe and Bi₂Te₃.", "With spin–orbit coupling a gap in r²SCAN+rVV10 is usually too narrow, so it needn't be nearer the real one than the gap without."], "structure": {"cell": {"a": 7.328, "b": 4.237, "c": 8.399, "beta": 106.92}, "sites": [["Cs", "1a", 0, 0, 0], ["Cs", "1e", 0.5, 0.5, 0], ["La", "1f", 0, 0.5, 0.5], ["Bi", "1g", 0.5, 0, 0.5], ["S", "2m", 0.2342, 0, 0.6907], ["S", "2n", 0.2734, 0.5, 0.3093]], "relaxed_in": "r²SCAN+rVV10", "starting_structure": "a calculated one from the Alexandria database"}, "values": {"sites": {"Cs1": {"Vzz_1e21_V_per_m2": -13.4, "asymmetry": 0.05, "isotope": "133Cs", "quadrupole_coupling_size_MHz": 1.11, "highest_NQR_line_MHz": 0.238}, "Cs2": {"Vzz_1e21_V_per_m2": -16.1, "asymmetry": 0.07, "isotope": "133Cs", "quadrupole_coupling_size_MHz": 1.34, "highest_NQR_line_MHz": 0.286}, "La": {"Vzz_1e21_V_per_m2": 6.79, "asymmetry": 0.12, "isotope": "139La", "quadrupole_coupling_size_MHz": 33.8, "highest_NQR_line_MHz": 7.23}, "Bi": {"Vzz_1e21_V_per_m2": 3.51, "asymmetry": 0.59, "Vzz_axis": "at 50° to its shortest bond (to S)", "isotope": "209Bi", "quadrupole_coupling_size_MHz": 35.8, "highest_NQR_line_MHz": 5.8}, "S1": {"Vzz_1e21_V_per_m2": 6.54, "asymmetry": 0.07, "isotope": "33S", "quadrupole_coupling_size_MHz": 11.0, "highest_NQR_line_MHz": 5.49}, "S2": {"Vzz_1e21_V_per_m2": -6.83, "asymmetry": 0.36, "isotope": "33S", "quadrupole_coupling_size_MHz": 11.5, "highest_NQR_line_MHz": 5.85}}}, "ground_state": {"method": "r²SCAN+rVV10", "program": "dft", "energy_above_hull_meV_per_atom": 0, "magnetic_order": "none"}, "notes_on_the_results": {"notes": ["By Löwdin's projections, Bi's p orbital along the axis of Vzz holds 0.69 electrons, and the two across it 0.70 each on average. These counts move charge from anions to cations, so they compare only between sites with like neighbours, and to about 0.03 electron. In our tests an imbalance of under 0.2 electron followed the gradient poorly."]}, "run_times": {"this_property": ["r²SCAN+rVV10 single point with electric field gradients (8 atoms, 160 k-points, 800 eV cutoff): 2.0 min on 4 vCPUs (Intel Xeon).", "r²SCAN+rVV10 single point (8 atoms, 160 k-points): 49 s on 4 vCPUs (Intel Xeon).", "Together these used 11 vCPU-minutes."]}}